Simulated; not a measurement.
{"formula": "CsNiNp2S4", "space_group": "Cmcm", "property": "Bader charges", "method": {"name": "r²SCAN, with Bader's analysis of the density", "program": "our DFT code", "known_error": "In our tests on over 100 crystals, our DFT code's and VASP's mean charges of an element differed by 0.01 e in the median, and by about 0.3 e at most, in perchlorates, where our DFT code's match a calculation with all the electrons."}, "notes": ["Sites are numbered by element in the order of the structure's list, and are given only where an element's atoms differ by 0.05 e or more.", "A Bader charge is not an oxidation state: in a salt it's usually smaller, and in an alloy it also counts how the atoms share the space.", "Our own script averages the atoms' charges, and gives any maximum of the density on a bond between two like atoms of a non-metal or metalloid to those atoms.", "Electrons between the atoms, as in an electride, count as an atom's unless the density has a maximum there.", "The values leave out spin–orbit coupling.", "The remaining notes are on the crystal's structure and ground state.", "A partly filled 5f shell has several states in r²SCAN, and a calculation can end in one that is up to 0.1 eV per atom above the lowest, with another gap and another ranking of the magnetic orders. In our tests, r²SCAN's volumes for metals with moments on uranium, plutonium or americium ran from 6% too small to 15% too large.", "The ground state's moments on neptunium are the spins alone, without the orbital moments that spin–orbit coupling brings. The real moments on neptunium, and their order, may be quite different, and in many such metals they vanish.", "DFT can miss strong correlation in the 5f bands of neptunium, so the real states at the Fermi level may be quite different.", "Without a U, r²SCAN can turn an insulating sulfide or selenide with moments into a metal, as r²SCAN did GaV₄S₈ in our tests, though most such metals had no gap in HSE06 either.", "r²SCAN can give a metal moments that are too large, or that the real one lacks, and can choose the wrong order."], "structure": {"cell": {"a": 4.047, "b": 14.279, "c": 13.799}, "sites": [["Cs", "4c", 0, 0.0993, 0.25], ["Ni", "4c", 0, 0.8309, 0.25], ["Np", "8f", 0, 0.3646, 0.0582], ["S", "4a", 0, 0, 0], ["S", "4c", 0, 0.4063, 0.25], ["S", "8f", 0, 0.2569, 0.6111]], "relaxed_in": "r²SCAN", "starting_structure": "a calculated one from the Alexandria database"}, "values": {"mean_charges_e": {"Cs": 0.78, "Ni": 0.42, "Np": 1.84, "S": -1.22}, "charges_of_unlike_sites_e": {"S1": -1.35, "S2": -1.12, "S3": -1.21}, "mean_basin_volumes_Å3": {"Cs": 33.4, "Ni": 13.4, "Np": 21.2, "S": 27.5}}, "ground_state": {"method": "r²SCAN", "program": "our DFT code", "energy_above_hull_meV_per_atom": 18, "magnetic_order": "ferrimagnetic"}, "run_times": {"this_property": ["Our DFT code, r²SCAN single point with Bader charges (16 atoms, 240 k-points, spin-polarised): 1.7 min on 16 vCPUs (AMD EPYC)."]}}